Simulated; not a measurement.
{"subject": "Diffusion of N as an interstitial along the coincidence interface of tetragonal MoSi2(110) with O-terminated α-quartz SiO2(0001)", "series": ["Interstitials diffusing along the coincidence interface of tetragonal MoSi2(110) with O-terminated α-quartz SiO2(0001), in which the moving element changes", "Diffusion of N as an interstitial along interfaces of MoSi2 (C11b), in which the liner or cap changes"], "method": "Plane-wave PAW r²SCAN, at a cutoff of 540 eV, with no spin–orbit coupling, zero-point energy, tunnelling or entropy. The periodic cell has 260 sites and one defect, 13.6 Å from its images. Its size is fixed, as are the atoms at its second interface, 11.6 Å away. The perfect crystal's cell has 81 sites, and meshes that are about as dense. The perfect crystal's lowest form was also relaxed in r²SCAN in a cell of 432 sites. That changes its lowest energy by -0.02 eV in r²SCAN, -0.02 eV in PBEsol and -0.03 eV in RPBE, and the segregation energies count from there. The perfect crystal's barriers are still the smaller cell's. A learned potential proposed the defect's forms and the hops between them, some of several atoms at once, from 4.5 Å into the MoSi2, where heights are negative, to 1.0 Å beyond the interface. The guest wasn't tried on the sites of the SiO2 or inside that, where it may lie lower. An optimiser of ours then relaxed on r²SCAN's forces the forms that might be lowest, and the forms and saddles of the lowest routes, aiming at 0.03 eV/Å, on 2 k-points and with a Gaussian smearing of 0.25 eV. Those runs had no spin. For some lesser hop it found only a path that stays under the route's top, and no saddle. Hops in which atoms pass from site to site in a ring round the cell, or that take an antisite about half its width from the rest of the defect, were left out. Each relaxed hop was traced from end to end, in steps that move no atom by more than about 1 Å, so a short one may have no points but its ends and its top. No frequencies were calculated. Each energy is a single point on 16 k-points, with a search for lower electronic states, extrapolated from a smearing of 0.15 eV. There the program solves a few k-points and interpolates to the rest, and the search's trials take a coarser mesh. The other methods are such single points on r²SCAN's deciding structures, on 16 k-points, scaled to their own volume of MoSi2: PBEsol (510 eV, lengths × 0.9978) and RPBE (510 eV, lengths × 1.0101). Lengths, charges and moments are r²SCAN's. A route is a chain of hops that carries N on without end, at least partly along the named direction, and its migration barrier is its highest point over that defect's lowest form. Each migration barrier counts from the lowest state in its own cell, so where the interface binds the mover it can have a higher one than the crystal and still carry more.", "known_errors": "In random cases without a gap, a second search, twice as hard and on another potential, changed the easiest direction's value by 0.03 eV on average (2% of the mean value), and by over 0.1 eV in 4 of 32, and the other direction's by 0.02 eV on average (1% of the mean value), and by over 0.1 eV in 3 of 32. In tests, mostly of metals' grain boundaries, a new search in a cell of about twice the area changed the easiest direction's value by 0.15 eV on average (8% of the mean value), and by over 0.1 eV in 7 of 12, and the other direction's by 0.13 eV on average (6% of the mean value), and by over 0.1 eV in 3 of 11. One ordered boundary or interface at 0 K isn't a real one, which is more disordered and has many routes. In MoSi2 and WSi2 a defect's energy can converge slowly with the cell's size. So a weak binding's sign may differ at a lower coverage. ", "lab_check": "This sort missed its lab check, of activation energies along wires' interfaces. Differences between liners or caps were off by 0.39 eV, or 128% of their measured size. Real liners and caps are often amorphous, and ours are crystals.", "clean_interface": {"method": "r²SCAN", "surface_cells_of_wire_and_partner": [9, 7], "angle_between_their_shortest_lattice_vectors_deg": 19.0, "wire_strain_percent": 0, "partner_principal_strains_percent": [4.4, 4.0], "wire_thickness_A": 11.6, "partner_thickness_A": 11.3, "wire_atoms_in_a_full_layer": 27, "wire_atoms_added_at_the_interface": 6, "wires_outer_layers": [{"atoms": 6, "spacing_from_the_partners_first_layer_A": 0.84}, {"atoms": 27, "spacing_from_the_partners_first_layer_A": 2.99}], "pairs_across_the_interface": {"Mo-O": {"shortest_A": 1.95, "within_2.64_A": {"pairs_per_nm2": 2.5, "mean_A": 2.26}}, "Mo-Si": {"shortest_A": 3.43}, "Si-O": {"shortest_A": 1.62, "within_2.12_A": {"pairs_per_nm2": 7.5, "mean_A": 1.64}}, "Si-Si": {"shortest_A": 2.95}}, "work_of_parting_one_layer_within_the_wire_J_m2": 3.98, "partner": "Every layer of it has distorted, by 0.36 to 0.96 Å.", "found_by": "learned potentials' searches over translations and the number of the wire's formula units, with the lowest forms relaxed in r²SCAN. The orientation and termination were chosen, and the interface was kept sharp.", "antisites": "The clean interface already has Mo on a site of the crystal's Si (1.3 Å from the plane). Sites here are named by their atoms in the clean cell. So a guest or vacancy in such an atom's place is really on the other sublattice, and its binding includes that antisite's removal, while the other element in its place restores the crystal's order."}, "in_the_perfect_crystal": [{"defect": "N as an interstitial", "searched": {"PET-MAD": {"starts": 30, "forms": 3, "paths": 133}, "r²SCAN": {"forms": 2, "paths": 9, "further_tops_looked_at": 11}}, "forms": [{"form": "A", "N": {"neighbours_A": {"Si": [1.75, 1.76], "Mo": [2.05, 2.05]}, "next_atom_beyond_those_A": 2.48, "Voronoi_volume_A3": 8.5, "Bader_charge_e": -2.16}, "over_the_lowest_form_eV": {"r²SCAN": 0.0}}, {"form": "B", "N": {"neighbours_A": {"Si": [1.72, 1.72], "Mo": [1.97]}, "next_atom_beyond_those_A": 2.34, "Voronoi_volume_A3": 9.6, "Bader_charge_e": -2.12}, "over_the_lowest_form_eV": {"r²SCAN": 0.49}}], "main_hops": [{"hop": 1, "between_forms": ["B", "B"], "atoms_that_move_A": [["N", 0.82]], "N_at_the_top": {"neighbours_A": {"Si": [1.72, 1.72], "Mo": [2.03, 2.03]}, "next_atom_beyond_those_A": 2.87, "Voronoi_volume_A3": 9.4, "Bader_charge_e": -2.11}, "top_over_its_two_ends_eV": {"r²SCAN": [0.21, 0.21]}, "top_over_the_lowest_form_eV": {"r²SCAN": 0.7}}, {"hop": 2, "between_forms": ["A", "B"], "atoms_that_move_A": [["N", 1.56]], "N_at_the_top": {"neighbours_A": {"Si": [1.73, 1.89], "Mo": [1.97, 1.97]}, "next_atom_beyond_those_A": 2.48, "Voronoi_volume_A3": 9.0, "Bader_charge_e": -2.01}, "top_over_its_two_ends_eV": {"r²SCAN": [0.96, 0.47]}, "top_over_the_lowest_form_eV": {"r²SCAN": 0.96}}], "lowest_route_in_any_direction": {"hops_in_a_repeat": 3, "repeat_A": 3.2, "highest_hop": 2, "migration_barrier_eV": {"r²SCAN": 0.96, "PBEsol": 0.94, "RPBE": 0.87}}}], "at_the_interface": [{"defect": "N as an interstitial", "searched": {"PET-OMAT": {"starts": 224, "forms": 104, "paths": 537}, "r²SCAN": {"forms": 58, "paths": 47, "further_tops_looked_at": 69}}, "forms": [{"form": "A", "N": {"height_A": -0.89, "neighbours_A": {"Si": [1.73, 1.73]}, "next_atom_beyond_those_A": 2.35, "Voronoi_volume_A3": 15.5, "Bader_charge_e": -2.09}, "over_the_lowest_form_eV": {"r²SCAN": 0.0}}, {"form": "B", "N": {"height_A": -0.89, "neighbours_A": {"Si": [1.77, 1.84, 1.86]}, "next_atom_beyond_those_A": 2.41, "Voronoi_volume_A3": 12.7, "Bader_charge_e": -2.23}, "over_the_lowest_form_eV": {"r²SCAN": 0.27}}, {"form": "C", "N": {"height_A": -1.58, "neighbours_A": {"Si": [1.72], "Mo": [1.95]}, "next_atom_beyond_those_A": 2.19, "Voronoi_volume_A3": 12.7, "Bader_charge_e": -1.82}, "over_the_lowest_form_eV": {"r²SCAN": 0.43}}, {"form": "D", "N": {"height_A": -0.47, "neighbours_A": {"Si": [1.79, 1.81], "Mo": [2.09, 2.13]}, "next_atom_beyond_those_A": 2.58, "Voronoi_volume_A3": 14.9, "Bader_charge_e": -2.02}, "over_the_lowest_form_eV": {"r²SCAN": 0.54}}, {"form": "E", "N": {"height_A": -0.72, "neighbours_A": {"Si": [1.75, 1.76, 1.87]}, "next_atom_beyond_those_A": 2.35, "Voronoi_volume_A3": 11.1, "Bader_charge_e": -2.27}, "over_the_lowest_form_eV": {"r²SCAN": 1.03}}, {"form": "F", "N": {"height_A": -0.87, "neighbours_A": {"Si": [1.74, 1.74]}, "next_atom_beyond_those_A": 2.4, "Voronoi_volume_A3": 16.4, "Bader_charge_e": -2.07, "moment_muB": -0.0}, "over_the_lowest_form_eV": {"r²SCAN": 1.14}}, {"form": "G", "N": {"height_A": -0.13, "neighbours_A": {"Si": [1.76, 1.82]}, "next_atom_beyond_those_A": 2.17, "Voronoi_volume_A3": 12.0, "Bader_charge_e": -2.01}, "over_the_lowest_form_eV": {"r²SCAN": 1.49}}, {"form": "H", "N": {"height_A": 0.25, "neighbours_A": {"Si": [1.7], "Mo": [2.03, 2.05]}, "next_atom_beyond_those_A": 2.56, "Voronoi_volume_A3": 15.5, "Bader_charge_e": -1.67, "moment_muB": 0.12}, "over_the_lowest_form_eV": {"r²SCAN": 1.61}}], "main_hops": [{"hop": 1, "between_forms": ["B", "E"], "atoms_that_move_A": [["N", 1.94], ["O", 0.84]], "N_at_the_top": {"height_A": -0.57, "neighbours_A": {"Si": [1.66, 1.66]}, "next_atom_beyond_those_A": 2.15, "Voronoi_volume_A3": 13.5, "Bader_charge_e": -2.08}, "top_over_its_two_ends_eV": {"r²SCAN": [1.53, 0.77]}, "top_over_the_lowest_form_eV": {"r²SCAN": 1.8}}, {"hop": 2, "between_forms": ["H", "G"], "atoms_that_move_A": [["N", 0.89]], "N_at_the_top": {"height_A": 0.06, "neighbours_A": {"Si": [1.75, 2.33], "Mo": [1.99, 2.13]}, "next_atom_beyond_those_A": 2.53, "Voronoi_volume_A3": 13.3, "Bader_charge_e": -1.7}, "top_over_its_two_ends_eV": {"r²SCAN": [0.29, 0.41]}, "top_over_the_lowest_form_eV": {"r²SCAN": 1.9}}, {"hop": 3, "between_forms": ["C", "F"], "atoms_that_move_A": [["N", 2.49]], "N_at_the_top": {"height_A": -0.66, "neighbours_A": {"Si": [1.74, 2.05], "Mo": [1.98]}, "next_atom_beyond_those_A": 2.69, "Voronoi_volume_A3": 17.0, "Bader_charge_e": -1.81, "moment_muB": 0.04}, "top_over_its_two_ends_eV": {"r²SCAN": [1.49, 0.78]}, "top_over_the_lowest_form_eV": {"r²SCAN": 1.91}}, {"hop": 4, "between_forms": ["F", "D"], "atoms_that_move_A": [["N", 1.77]], "N_at_the_top": {"height_A": -0.41, "neighbours_A": {"Si": [1.74, 1.79]}, "next_atom_beyond_those_A": 2.55, "Voronoi_volume_A3": 16.2, "Bader_charge_e": -2.02}, "top_over_its_two_ends_eV": {"r²SCAN": [0.93, 1.52]}, "top_over_the_lowest_form_eV": {"r²SCAN": 2.06}}], "lowest_route_along_[-111]": {"hops_in_a_repeat": 16, "repeat_A": {"[-111]": 6.74, "the normal to [-111]": 11.76}, "highest_hop": 4, "migration_barrier_eV": {"r²SCAN": 2.06, "RPBE": 1.81}}, "lowest_route_along_the_normal_to_[-111]": {"hops_in_a_repeat": 16, "repeat_A": {"[-111]": 6.74, "the normal to [-111]": 11.76}, "highest_hop": 4, "migration_barrier_eV": {"r²SCAN": 2.06, "RPBE": 1.81}}}], "result": {"in the perfect crystal": {"migration_barrier_eV": {"r²SCAN": 0.96, "PBEsol": 0.94, "RPBE": 0.87}}, "along [-111]": {"migration_barrier_eV": {"r²SCAN": 2.06, "RPBE": 1.81}}, "along the normal to [-111]": {"migration_barrier_eV": {"r²SCAN": 2.06, "RPBE": 1.81}}, "segregation_energy_eV_negative_if_bound": {"r²SCAN": -4.5, "PBEsol": -3.97, "RPBE": -3.93}, "easiest_top_over_the_lowest_state_in_the_perfect_crystal_eV": {"r²SCAN": -2.44, "PBEsol": -2.05, "RPBE": -2.12}, "easiest_direction_less_the_perfect_crystal_eV": {"r²SCAN": 1.11, "RPBE": 0.94}, "with_the_segregation_energy_counted": {"about": "That difference plus the segregation energy is the change in the activation energy of the flux that this defect carries, while it's dilute and in equilibrium with the perfect crystal. A strongly bound one soon fills its sites, and then gains less. Another defect may carry more.", "easiest_direction_less_the_perfect_crystal_eV": {"r²SCAN": -3.4, "PBEsol": -2.98, "RPBE": -2.99}, "agreement": "The methods agree on the sign. In r²SCAN, PBEsol and RPBE that flux has a lower activation energy along the interface. They span 0.42 eV, or 12% of the largest."}, "log10_rates": {"about": "The common logarithm of (kT/h) exp(−E/kT), per second, with that migration barrier as E. The prefactor is assumed, and entropies and correlation are left out, so it may be off by a few powers of ten. It's for a defect that is already there.", "at_100_C": {"easiest direction": {"r²SCAN": -14.9, "PBEsol": -13.0, "RPBE": -11.6, "spread": 3.3}, "perfect crystal": {"r²SCAN": -0.1, "PBEsol": 0.2, "RPBE": 1.1, "spread": 1.2}}, "at_400_C": {"easiest direction": {"r²SCAN": -2.3, "PBEsol": -1.2, "RPBE": -0.4, "spread": 1.9}, "perfect crystal": {"r²SCAN": 6.0, "PBEsol": 6.1, "RPBE": 6.6, "spread": 0.6}}}}, "structures": {"of": "N as an interstitial, at the interface, relaxed in r²SCAN", "cell_A": [[13.5521, 0.0, 0.0], [6.7438, 11.755, 0.0], [-0.2335, 0.089, 22.9267]], "interface_at_z_A": 11.46, "symbols": "Mo Si Si Mo Si Si Mo Si Si Mo Si Si Mo Si Si Mo Si Si Mo Si Si Mo Si Si Mo Si Si Si Si Si Si Si Si Si O O O O O O O O O O O O O O Mo Si Si Mo Si Si Mo Si Si Mo Si Si Mo Si Si Mo Si Si Mo Si Si Mo Si Si Mo Si Si Mo Si Si Mo Si Si Mo Si Si Mo Si Si Mo Si Si Mo Si Si Mo Si Si Mo Si Si Mo Si Si Mo Si Si Mo Si Si Mo Si Si Mo Si Si Mo Si Si Mo Si Si Mo Si Si Mo Si Si Mo Si Si Mo Si Si Mo Si Si Mo Si Si Mo Si Si Mo Si Si Mo Si Si Mo Si Si Mo Si Si Mo Si Si O O O O O O O O O O O O O O Si Si Si Si Si Si Si O O O O O O O O O O O O O O Si Si Si Si Si Si Si O O O O O O O O O O O O O O Si Si Si Si Si Si Si O O O O O O O O O O O O O O Si Si Si Si Si Si Si O O O O O O O O O O O O O O Mo Si Si Si Si Mo N", "lowest_form_A": [[9.69, 11.63, 0.64], [5.21, 1.28, 0.84], [2.94, 2.71, 0.67], [14.15, 11.67, 0.77], [9.55, 1.26, 0.92], [7.4, 2.48, 0.44], [5.17, 3.84, 0.82], [7.38, 5.06, 0.49], [5.2, 6.38, 0.85], [18.68, 11.58, 0.72], [13.56, 1.62, 1.1], [11.52, 3.01, 22.49], [9.67, 3.85, 0.74], [11.93, 5.32, 0.37], [9.69, 6.48, 0.52], [7.37, 7.8, 0.74], [9.78, 9.14, 0.86], [7.35, 10.4, 0.46], [14.16, 3.92, 0.7], [16.52, 5.21, 0.25], [14.22, 6.48, 0.78], [11.91, 7.84, 0.81], [14.21, 8.98, 0.28], [11.92, 10.47, 0.47], [16.52, 7.82, 0.68], [18.68, 9.07, 0.96], [16.35, 10.42, 0.34], [10.86, 0.27, 20.84], [16.52, 6.66, 20.63], [13.0, 10.16, 20.71], [11.74, 5.02, 20.39], [7.98, 8.31, 20.95], [7.0, 3.8, 20.74], [2.15, 1.63, 20.87], [17.23, 10.8, 21.85], [2.8, 5.29, 21.49], [13.62, 8.91, 21.53], [11.55, 3.5, 20.9], [8.48, 7.14, 22.01], [7.43, 2.56, 21.69], [2.37, 0.24, 21.64], [16.38, 7.92, 21.61], [1.94, 2.75, 22.06], [11.59, 6.01, 21.66], [11.33, 1.36, 22.0], [6.74, 5.06, 21.74], [12.47, 11.17, 21.88], [7.2, 9.37, 21.97], [10.79, 9.74, 3.02], [13.07, 11.02, 2.9], [4.03, 0.56, 2.94], [15.33, 9.73, 3.01], [17.55, 11.03, 2.89], [8.53, 0.55, 3.01], [6.29, 1.89, 3.01], [8.58, 3.2, 2.91], [6.3, 4.48, 2.92], [6.3, 9.72, 3.02], [8.55, 11.04, 2.89], [13.07, 0.47, 3.07], [10.83, 1.87, 2.99], [13.05, 3.31, 2.92], [10.81, 4.5, 2.85], [8.56, 5.83, 2.94], [10.82, 7.13, 2.94], [8.52, 8.41, 2.93], [1.8, 1.88, 2.88], [4.05, 3.23, 2.96], [15.31, 4.53, 2.89], [13.07, 5.84, 2.96], [15.36, 7.15, 2.92], [13.06, 8.45, 2.91], [4.04, 5.83, 3.01], [6.31, 7.12, 2.98], [17.54, 8.42, 3.02], [11.93, 7.77, 5.22], [14.2, 9.09, 5.19], [11.93, 10.38, 5.22], [16.45, 7.77, 5.25], [5.17, 9.08, 5.24], [16.43, 10.37, 5.21], [14.18, 11.69, 5.24], [9.72, 1.25, 5.2], [7.44, 2.55, 5.22], [7.42, 7.76, 5.24], [9.68, 9.08, 5.2], [7.41, 10.36, 5.25], [18.7, 11.69, 5.24], [0.67, 1.25, 5.21], [11.94, 2.55, 5.22], [9.69, 3.86, 5.21], [11.94, 5.16, 5.21], [9.66, 6.45, 5.17], [9.65, 11.71, 5.21], [5.19, 1.24, 5.18], [2.89, 2.54, 5.18], [14.2, 3.84, 5.19], [2.9, 5.17, 5.22], [14.18, 6.46, 5.18], [5.17, 3.86, 5.23], [7.45, 5.16, 5.19], [5.14, 6.46, 5.21], [13.08, 5.8, 7.48], [15.32, 7.13, 7.45], [13.06, 8.43, 7.48], [4.01, 5.82, 7.47], [6.28, 7.13, 7.48], [17.61, 8.46, 7.55], [15.31, 9.74, 7.49], [17.59, 11.04, 7.5], [8.58, 0.59, 7.46], [8.55, 5.79, 7.49], [10.8, 7.11, 7.45], [8.54, 8.41, 7.49], [6.28, 9.71, 7.5], [8.52, 11.02, 7.48], [13.06, 0.6, 7.47], [10.82, 1.92, 7.48], [13.07, 3.19, 7.52], [10.82, 4.48, 7.53], [10.79, 9.72, 7.46], [13.05, 11.04, 7.5], [4.04, 0.57, 7.42], [1.78, 1.9, 7.45], [4.05, 3.21, 7.45], [15.32, 4.49, 7.51], [6.31, 1.9, 7.48], [8.59, 3.21, 7.5], [6.28, 4.5, 7.45], [14.3, 3.82, 9.8], [2.96, 5.21, 9.74], [14.19, 6.45, 9.71], [5.17, 3.88, 9.61], [7.31, 5.3, 9.64], [5.11, 6.51, 9.72], [16.45, 7.82, 9.71], [14.19, 9.12, 9.77], [16.41, 10.46, 9.75], [9.73, 3.83, 9.81], [12.04, 5.06, 9.74], [9.73, 6.44, 9.71], [7.46, 7.73, 9.75], [9.73, 9.04, 9.74], [16.65, 8.73, 11.94], [18.7, 11.67, 9.65], [14.14, 1.26, 9.67], [9.82, 1.25, 9.74], [11.96, 7.74, 9.66], [11.84, 10.37, 9.76], [5.11, 1.25, 9.64], [9.59, 11.68, 9.64], [8.94, 11.38, 11.91], [2.93, 2.48, 9.64], [14.12, 11.71, 9.71], [6.75, 0.52, 11.94], [7.53, 2.38, 9.69], [15.78, 9.65, 12.94], [15.3, 4.94, 13.13], [11.33, 8.13, 13.17], [10.09, 3.69, 11.94], [6.35, 6.69, 12.96], [5.42, 1.32, 12.51], [0.86, 0.06, 12.74], [18.26, 8.8, 12.54], [3.51, 3.25, 12.33], [13.6, 7.0, 12.77], [12.5, 1.99, 12.58], [8.77, 5.87, 12.72], [7.64, 0.22, 13.26], [9.62, 10.23, 12.82], [5.55, 7.92, 13.65], [4.51, 2.4, 13.32], [14.35, 6.05, 13.84], [13.39, 1.04, 13.54], [9.44, 4.44, 13.21], [15.24, 10.78, 13.96], [10.47, 9.33, 13.83], [16.5, 11.45, 14.68], [15.34, 6.98, 14.73], [11.53, 10.32, 14.53], [10.61, 4.83, 14.28], [6.68, 8.86, 14.32], [5.55, 3.38, 14.07], [14.39, 1.9, 14.51], [4.45, 7.35, 14.67], [3.51, 1.6, 14.31], [13.22, 5.29, 14.7], [12.39, 0.14, 14.45], [8.24, 3.62, 14.01], [14.2, 10.06, 14.97], [9.38, 8.62, 14.78], [17.88, 11.76, 15.46], [16.7, 7.1, 15.6], [12.73, 10.24, 15.62], [11.76, 5.11, 15.37], [7.89, 8.72, 15.4], [6.92, 3.54, 14.95], [2.25, 1.84, 15.32], [18.14, 10.52, 16.48], [3.38, 5.72, 16.4], [12.47, 8.94, 16.5], [11.89, 3.85, 16.37], [7.65, 7.36, 16.2], [7.0, 2.28, 15.98], [2.29, 0.63, 16.39], [16.55, 8.37, 16.58], [2.44, 3.27, 16.02], [11.41, 6.47, 16.18], [10.9, 1.38, 16.25], [6.73, 4.9, 15.8], [12.68, 11.62, 16.44], [7.86, 10.01, 16.34], [17.35, 9.49, 17.45], [2.71, 4.43, 17.1], [11.95, 7.59, 17.22], [11.32, 2.6, 17.22], [7.27, 5.96, 16.89], [6.56, 1.2, 17.11], [8.49, 11.15, 17.28], [16.25, 10.34, 18.29], [14.83, 4.86, 17.72], [10.71, 8.05, 18.17], [10.0, 3.11, 18.01], [6.1, 6.3, 17.96], [5.4, 1.79, 18.07], [7.27, 11.66, 18.19], [4.91, 8.72, 18.35], [3.74, 3.88, 18.2], [13.24, 7.01, 17.99], [12.48, 2.06, 18.21], [8.62, 5.36, 17.54], [7.91, 0.76, 17.9], [9.71, 10.54, 18.16], [5.56, 7.39, 19.04], [4.54, 2.76, 19.05], [14.17, 5.94, 18.75], [13.25, 0.94, 19.09], [9.35, 4.45, 18.65], [15.34, 11.5, 18.96], [10.35, 9.35, 19.08], [9.57, 0.62, 19.94], [15.38, 6.71, 19.47], [11.72, 9.82, 19.78], [10.56, 5.32, 19.3], [6.87, 7.81, 19.91], [5.61, 3.5, 20.0], [0.76, 1.69, 20.04], [4.43, 6.67, 19.92], [3.43, 1.95, 19.92], [13.21, 5.13, 19.75], [18.9, 11.81, 19.91], [8.22, 4.06, 19.72], [14.14, 10.84, 19.8], [9.24, 8.92, 20.18], [11.94, 2.52, 10.78], [7.65, 6.76, 11.95], [12.3, 7.59, 11.98], [7.37, 10.34, 9.77], [15.59, 3.93, 11.88], [5.13, 9.15, 10.24], [7.31, 3.84, 10.58]], "top_of_the_easiest_route_A": [[9.69, 11.63, 0.64], [5.21, 1.28, 0.84], [2.94, 2.71, 0.67], [14.15, 11.67, 0.77], [9.55, 1.26, 0.92], [7.4, 2.48, 0.44], [5.17, 3.84, 0.82], [7.38, 5.06, 0.49], [5.2, 6.38, 0.85], [18.68, 11.58, 0.72], [13.56, 1.62, 1.1], [11.52, 3.01, 22.49], [9.67, 3.85, 0.74], [11.93, 5.32, 0.37], [9.69, 6.48, 0.52], [7.37, 7.8, 0.74], [9.78, 9.14, 0.86], [7.35, 10.4, 0.46], [14.16, 3.92, 0.7], [16.52, 5.21, 0.25], [14.22, 6.48, 0.78], [11.91, 7.84, 0.81], [14.21, 8.98, 0.28], [11.92, 10.47, 0.47], [16.52, 7.82, 0.68], [18.68, 9.07, 0.96], [16.35, 10.42, 0.34], [10.86, 0.27, 20.84], [16.52, 6.66, 20.63], [13.0, 10.16, 20.71], [11.74, 5.02, 20.39], [7.98, 8.31, 20.95], [7.0, 3.8, 20.74], [2.15, 1.63, 20.87], [17.23, 10.8, 21.85], [2.8, 5.29, 21.49], [13.62, 8.91, 21.53], [11.55, 3.5, 20.9], [8.48, 7.14, 22.01], [7.43, 2.56, 21.69], [2.37, 0.24, 21.64], [16.38, 7.92, 21.61], [1.94, 2.75, 22.06], [11.59, 6.01, 21.66], [11.33, 1.36, 22.0], [6.74, 5.06, 21.74], [12.47, 11.17, 21.88], [7.2, 9.37, 21.97], [10.8, 9.74, 3.02], [13.08, 11.02, 2.9], [4.04, 0.56, 2.94], [15.33, 9.72, 3.0], [17.56, 11.03, 2.88], [8.54, 0.55, 3.01], [6.3, 1.89, 3.01], [8.58, 3.2, 2.91], [6.31, 4.47, 2.93], [6.3, 9.72, 3.01], [8.56, 11.03, 2.89], [13.08, 0.46, 3.06], [10.84, 1.87, 2.98], [13.06, 3.3, 2.92], [10.81, 4.5, 2.85], [8.56, 5.82, 2.94], [10.83, 7.13, 2.94], [8.52, 8.4, 2.93], [1.81, 1.88, 2.88], [4.06, 3.22, 2.96], [15.32, 4.52, 2.89], [13.08, 5.84, 2.96], [15.36, 7.14, 2.92], [13.07, 8.45, 2.91], [4.04, 5.82, 3.01], [6.32, 7.11, 2.97], [17.54, 8.41, 3.02], [11.94, 7.76, 5.22], [14.21, 9.08, 5.18], [11.94, 10.37, 5.23], [16.46, 7.76, 5.25], [5.18, 9.07, 5.23], [16.44, 10.36, 5.2], [14.2, 11.68, 5.24], [9.73, 1.25, 5.2], [7.45, 2.54, 5.23], [7.43, 7.75, 5.23], [9.69, 9.07, 5.2], [7.43, 10.35, 5.24], [18.72, 11.68, 5.22], [0.69, 1.25, 5.2], [11.96, 2.55, 5.2], [9.7, 3.85, 5.21], [11.96, 5.16, 5.2], [9.67, 6.44, 5.17], [9.67, 11.7, 5.21], [5.21, 1.23, 5.19], [2.91, 2.53, 5.18], [14.22, 3.83, 5.19], [2.91, 5.15, 5.22], [14.19, 6.45, 5.18], [5.18, 3.84, 5.23], [7.46, 5.15, 5.19], [5.16, 6.45, 5.2], [13.1, 5.79, 7.48], [15.34, 7.11, 7.45], [13.08, 8.41, 7.46], [4.04, 5.78, 7.46], [6.3, 7.1, 7.47], [17.62, 8.4, 7.53], [15.32, 9.74, 7.47], [17.63, 11.07, 7.44], [8.6, 0.59, 7.48], [8.56, 5.79, 7.49], [10.82, 7.1, 7.44], [8.55, 8.4, 7.47], [6.3, 9.7, 7.46], [8.54, 11.01, 7.47], [13.08, 0.58, 7.46], [10.84, 1.92, 7.46], [13.08, 3.19, 7.51], [10.83, 4.48, 7.52], [10.82, 9.71, 7.47], [13.09, 11.03, 7.54], [4.06, 0.56, 7.43], [1.79, 1.88, 7.46], [4.07, 3.19, 7.46], [15.34, 4.48, 7.51], [6.35, 1.86, 7.5], [8.61, 3.2, 7.52], [6.31, 4.48, 7.49], [14.3, 3.77, 9.79], [2.98, 5.19, 9.75], [14.22, 6.44, 9.72], [5.18, 3.82, 9.62], [7.47, 5.11, 9.74], [5.12, 6.44, 9.71], [16.49, 7.78, 9.68], [14.19, 9.06, 9.75], [16.65, 10.23, 9.46], [9.75, 3.89, 9.82], [12.05, 5.08, 9.74], [9.72, 6.46, 9.69], [7.42, 7.74, 9.7], [9.73, 9.02, 9.71], [16.55, 9.32, 11.82], [18.7, 11.63, 9.67], [14.14, 1.2, 9.65], [9.84, 1.39, 9.71], [11.97, 7.73, 9.65], [11.87, 10.32, 9.77], [5.17, 1.22, 9.65], [9.61, 11.64, 9.65], [8.94, 11.39, 11.91], [2.95, 2.43, 9.66], [14.22, 11.7, 9.8], [6.7, 0.57, 11.97], [7.41, 2.56, 9.78], [15.58, 9.5, 13.12], [15.25, 4.97, 13.12], [11.28, 8.13, 13.16], [9.9, 3.82, 11.95], [6.14, 6.83, 12.86], [5.36, 1.33, 12.52], [0.86, 0.07, 12.74], [18.21, 9.08, 12.54], [3.45, 3.25, 12.36], [13.56, 7.02, 12.77], [12.5, 1.99, 12.58], [8.56, 5.94, 12.81], [7.54, 0.18, 13.29], [9.63, 10.26, 12.82], [5.41, 8.07, 13.62], [4.44, 2.4, 13.34], [14.27, 6.04, 13.84], [13.38, 1.03, 13.56], [9.29, 4.53, 13.24], [15.16, 10.78, 14.03], [10.44, 9.33, 13.85], [16.48, 11.47, 14.61], [15.2, 6.94, 14.82], [11.52, 10.3, 14.57], [10.46, 4.89, 14.32], [6.6, 8.9, 14.34], [5.46, 3.38, 14.1], [14.36, 1.9, 14.54], [4.28, 7.47, 14.59], [3.46, 1.57, 14.32], [13.1, 5.26, 14.61], [12.37, 0.14, 14.46], [8.13, 3.63, 14.01], [14.19, 10.17, 15.16], [9.32, 8.64, 14.76], [17.84, 11.74, 15.44], [16.61, 7.1, 15.59], [12.67, 10.26, 15.71], [11.67, 5.1, 15.35], [7.83, 8.7, 15.4], [6.84, 3.51, 14.98], [2.21, 1.81, 15.34], [18.08, 10.46, 16.41], [3.39, 5.7, 16.32], [12.42, 8.92, 16.54], [11.83, 3.81, 16.32], [7.61, 7.29, 16.11], [6.94, 2.2, 15.95], [2.25, 0.56, 16.37], [16.49, 8.32, 16.64], [2.43, 3.22, 16.07], [11.39, 6.45, 16.22], [10.87, 1.33, 16.29], [6.66, 4.83, 15.88], [12.54, 11.61, 16.56], [7.81, 9.93, 16.41], [17.32, 9.47, 17.45], [2.7, 4.44, 17.09], [11.92, 7.57, 17.25], [11.29, 2.58, 17.21], [7.25, 5.94, 16.9], [6.51, 1.18, 17.14], [8.46, 11.11, 17.3], [16.25, 10.36, 18.28], [14.83, 4.91, 17.69], [10.68, 8.03, 18.19], [9.98, 3.11, 18.0], [6.1, 6.32, 17.97], [5.38, 1.85, 18.08], [7.24, 11.65, 18.19], [4.9, 8.73, 18.35], [3.73, 3.93, 18.22], [13.21, 7.02, 18.04], [12.47, 2.08, 18.21], [8.61, 5.37, 17.54], [7.88, 0.76, 17.9], [9.69, 10.53, 18.18], [5.55, 7.41, 19.04], [4.52, 2.81, 19.07], [14.17, 5.94, 18.75], [13.24, 0.96, 19.08], [9.35, 4.45, 18.65], [15.33, 11.51, 18.96], [10.34, 9.34, 19.09], [9.57, 0.62, 19.94], [15.38, 6.7, 19.48], [11.72, 9.82, 19.77], [10.56, 5.31, 19.3], [6.87, 7.83, 19.91], [5.59, 3.53, 20.02], [0.76, 1.68, 20.04], [4.43, 6.68, 19.93], [3.42, 1.97, 19.92], [13.21, 5.11, 19.75], [18.89, 11.82, 19.9], [8.21, 4.05, 19.71], [14.14, 10.84, 19.81], [9.25, 8.93, 20.21], [12.07, 2.5, 10.77], [7.5, 6.8, 11.92], [12.26, 7.6, 11.98], [7.37, 10.34, 9.72], [15.57, 3.96, 11.88], [5.24, 9.04, 10.41], [9.94, -0.83, 11.05]]}, "run_times": ["search for forms and paths on the learned potential PET-OMAT, 2 runs (261 atoms): 366 to 10,433 s each on 16 vCPUs (AMD EPYC).", "force constants on the learned potential PET-OMAT, from which DFT's optimiser starts, 30 runs (261 atoms): 62 to 508 s each on 8 vCPUs (AMD EPYC, AMD EPYC 9755, Intel Xeon).", "r²SCAN relaxations of forms, paths and saddles in the DFT code, 36 runs (261 atoms): 12 to 682 s each on one H100.", "search for forms and paths on the learned potential PET-OMAT, 30 runs (261 atoms): 4 to 3,871 s each on 8 vCPUs (AMD EPYC, AMD EPYC 9755, Intel Xeon).", "r²SCAN single point, with a search for lower electronic states, in the DFT code, 15 runs (260 to 433 atoms): 74 to 145 s each on one H100.", "PBEsol stresses of the perfect crystal, for its lattice, in the DFT code (3 atoms): 20 s on 16 vCPUs (AMD EPYC).", "PBEsol single point, with a search for lower electronic states, in the DFT code, 4 runs (261 to 433 atoms): 28 to 45 s each on one H100.", "RPBE stresses of the perfect crystal, for its lattice, in the DFT code (3 atoms): 19 s on 16 vCPUs (AMD EPYC).", "RPBE single point, with a search for lower electronic states, in the DFT code, 4 runs (261 to 433 atoms): 32 to 41 s each on one H100.", "PBEsol single point, with a search for lower electronic states, in the DFT code (260 atoms): 483 s on 32 vCPUs (Intel Xeon).", "RPBE single point, with a search for lower electronic states, in the DFT code (260 atoms): 374 s on 32 vCPUs (AMD EPYC).", "search for forms and paths on the learned potential PET-MAD, 13 runs (82 atoms): 4 to 1,228 s each on 8 vCPUs (AMD EPYC, Intel Xeon).", "r²SCAN relaxations of forms, paths and saddles in the DFT code, 16 runs (82 atoms): 35 to 1,468 s each on 8 vCPUs (AMD EPYC, AMD EPYC 9755, Intel Xeon).", "r²SCAN single point, with a search for lower electronic states, in the DFT code, 7 runs (81 to 82 atoms): 309 to 570 s each on 8 vCPUs (AMD EPYC, AMD EPYC 9755).", "PBEsol single point, with a search for lower electronic states, in the DFT code, 5 runs (81 to 82 atoms): 178 to 264 s each on 8 vCPUs (AMD EPYC, AMD EPYC 9755, Intel Xeon).", "RPBE single point, with a search for lower electronic states, in the DFT code, 5 runs (81 to 82 atoms): 123 to 243 s each on 8 vCPUs (AMD EPYC, AMD EPYC 9755).", "r²SCAN relaxation (82 atoms): 100 s on 8 vCPUs (AMD EPYC).", "rev-vdW-DF2 stresses of the perfect crystal, for its lattice, in the DFT code (3 atoms): 36 s on 16 vCPUs (Intel Xeon).", "rev-vdW-DF2 single point, with a search for lower electronic states, in the DFT code, 2 runs (81 to 82 atoms): 142 to 218 s each on 8 vCPUs (AMD EPYC, Intel Xeon).", "r²SCAN relaxation (433 atoms): 20 s on one H100.", "rev-vdW-DF2 single point, with a search for lower electronic states, in the DFT code, 2 runs (432 to 433 atoms): 28 to 55 s each on one H100."]}